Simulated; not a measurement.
{"fragment": "SiCl2SiCl3", "formula": "Si2Cl5", "face": "hexagonal MoSi₂(10-11)", "about": "Part of a network of reactions for the thermal atomic layer deposition of MoSi2 on itself. The slab was cut from the crystal at rev-vdW-DF2's lattice (a = 4.612, c = 6.600 Å), and is 6.8 Å thick, with its lowest 45% of atoms held and Si outermost. In rev-vdW-DF2 it had the lowest surface energy, by only 0.7%, of 24 endings of 6 low-index faces that aren't polar, each in its smallest cell, at chemical potentials midway between those of the film's equilibria with its two neighbouring solids. In rev-vdW-DF2's tests of this slab with Cl, CO and an adatom, a finer k-mesh than the energies' moved an energy of adsorption by up to 0.02 eV (1.5%), a wider cell (where the site was the same) by 0.02 eV (1.3%), and more held layers by 0.03 eV (2.0%), where the percentages are of those energies' mean size. The solid MoSi2 of a cycle's reactions is the usual form, against which this one's static energy is +0.028 eV an atom in rev-vdW-DF2. The film is taken to be this form of the crystal, though it may grow in another, or be amorphous.", "method": "Plane-wave PAW DFT. rev-vdW-DF2 made the structures and vibrations, from starts that learned potentials proposed, and r²SCAN+rVV10, optB88-vdW and RPBE are single points on those structures. optB88-vdW is close kin to rev-vdW-DF2, so their agreement shows little, and RPBE has no dispersion, so it binds large fragments too weakly. A star marks what is adsorbed. Each fragment is alone in its cell on a clean face, where a film that grows is crowded and rough. Energies are electronic, with no zero-point energy unless they say so. The slab is Mo18Si42, with its lowest 27 atoms held, in a cell of 1.07 nm² by 25 Å, with a dipole correction. Its k-mesh is 2×2 shifted for structures and 3×3 for energies, which are extrapolated from a Gaussian smearing of 0.2 eV. Each energy had a search for lower electronic states. rev-vdW-DF2's also tested for a magnet, and the other methods have spin only where it found one. Free molecules and solids were relaxed in rev-vdW-DF2 too, in cells and meshes of their own, and each method has one cutoff for them and the slab. Atoms count as bonded within 1.22 times the sum of their covalent radii plus 0.1 Å, and hollows of different stacking aren't told apart. Wavenumbers are with the slab held still, so by the reduced mass the stretch of a bond to one of its atoms is too low, by up to about half where that atom is much the lighter.", "search": "The learned potential PET-MAD relaxed 112 starts, which were made by docking it at random sites. It then tried 96 changes to the lowest. Another learned potential relaxed 144 more starts. DFT relaxed 5 of the proposed structures.", "known_errors": ["Against 9 binding energies of H, O and small molecules on Ru, Rh and Ir, derived from measurements, the mean absolute error was 0.33 eV (29% of the mean size) in rev-vdW-DF2, 0.49 (43%) in r²SCAN+rVV10, 0.33 (29%) in optB88-vdW and 0.29 (25%) in RPBE. In rev-vdW-DF2, all of them were too strong. RPBE's error is mostly that of NH₃ and two alkanes, which it binds too weakly or not at all. In rev-vdW-DF2, 7 differences between them of over 0.2 eV (0.61 on average) were 25% off, and 100% had the right sign. So rev-vdW-DF2 missed our pass mark (0.2 eV and 25%, with differences under 50% off and 85% right in sign). Trends between faces are barely tested. No measured case had a halogen, a precursor or a large ligand, or was on Mo or a compound.", "A random 75 early fragments were searched again, about three times as hard and from another seed. In rev-vdW-DF2 that found a state over 0.1 eV lower (3% of a mean formation energy) in 6 of them, by at most 0.8 eV. The larger ones among them had had about 50 to 65 starts on PET-MAD, where later ones have 112."], "first_starts_that_became_something_else_on_PET-MAD": {"SiCl3SiCl* + Cl*": 26, "SiCl2SiCl2* + Cl*": 10, "SiCl2SiCl* + 2 Cl*": 1}, "formation_energy_eV": {"reaction": "5 HCl(g) + 2 SiH4(g) → SiCl2SiCl3* + 6.5 H2(g)", "rev-vdW-DF2": -4.91, "r²SCAN+rVV10": -4.98, "optB88-vdW": -5.08, "RPBE": -2.92, "range": "2.16 eV, 48% of their mean size (0.17 eV without RPBE)", "signs": "agree"}, "in_rev-vdW-DF2": {"bonded": "Si to 1 Mo and 1 Si", "bonds_to_the_slab_Å": {"Si2–Mo(s)": [2.6], "Si2–Si(s)": [2.87]}, "own_bonds_Å": {"Cl1–Si2": 2.13, "Si2–Cl3": 2.15, "Si2–Si4": 2.39, "Si4–Cl5": 2.05, "Si4–Cl6": 2.07, "Si4–Cl7": 2.1}, "bader_charge_e": -0.43, "bader_charges_e": {"Cl1": -0.73, "Si2": 1.27, "Cl3": -0.72, "Si4": 1.93, "Cl5": -0.71, "Cl6": -0.73, "Cl7": -0.73}, "work_function_eV": {"clean": 5.07, "with_it": 5.7}, "d_band_centre_of_the_bonded_atoms_when_clean_eV": -0.1, "largest_move_of_a_slab_atom_Å": 0.18, "wavenumbers_cm-1": "23 25 36 39 55 71 91 110 129 135 139 164 187 197 235 338 401 444 495 532 555", "poses_and_their_eV_above_it_on_the_structures_mesh": [["Si to 1 Mo and 1 Si", 0.0], ["Si to 1 Si", 0.06]], "structure_Å": "Cl1 0.00 0.00 2.69; Si2 1.52 -0.90 1.50; Cl3 1.62 -2.93 2.20; Si4 3.20 -0.13 3.01; Cl5 3.06 -1.04 4.85; Cl6 3.22 1.91 3.37; Cl7 5.09 -0.61 2.24; Mo(s) 1.56 -0.61 -1.09; Si(s) -0.65 -1.98 -0.03"}, "run_times": ["a search for a fragment's poses with the learned potential PET-MAD (67 atoms): 389 s on 16 vCPUs (AMD EPYC).", "relaxations with a learned potential, and not DFT (67 atoms): 23 s on one shared H100.", "rev-vdW-DF2 relaxation of a slab, 6 runs (60 to 67 atoms): 35 to 178 s each on 16 vCPUs (AMD EPYC, Intel Xeon).", "rev-vdW-DF2 single point on a slab, with a search for lower electronic states, 4 runs (60 to 67 atoms): 21 to 231 s each on 16 vCPUs (AMD EPYC, Intel Xeon).", "r²SCAN+rVV10 single point on a slab, with a search for lower electronic states, 2 runs (60 to 67 atoms): 67 to 94 s each on 16 vCPUs (AMD EPYC, Intel Xeon).", "optB88-vdW single point on a slab, with a search for lower electronic states, 2 runs (60 to 67 atoms): 38 to 73 s each on 16 vCPUs (Intel Xeon).", "RPBE single point on a slab, with a search for lower electronic states, 2 runs (60 to 67 atoms): 16 to 33 s each on 16 vCPUs (AMD EPYC, Intel Xeon).", "rev-vdW-DF2 force constants of an adsorbate by finite differences in the DFT code, 2 runs (67 atoms): 260 to 277 s each on 16 vCPUs (AMD EPYC)."]}